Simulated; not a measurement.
{"fragment": "SiHI2", "formula": "SiHI2", "face": "NiSi(010)", "about": "Part of a network of reactions for the thermal atomic layer deposition of NiSi on itself. The slab was cut from the crystal at rev-vdW-DF2's lattice (a = 5.156, b = 3.364, c = 5.600 Å), and is 6.7 Å thick, with its lowest 40% of atoms held and Ni and Si outermost. In rev-vdW-DF2 its surface energy is 16% above that of the lowest face that was tried, (111), at chemical potentials midway between those of the film's equilibria with its two neighbouring solids. In rev-vdW-DF2's tests of this slab with Cl, CO and an adatom, a finer k-mesh than the energies' moved an energy of adsorption by up to 0.01 eV (0.9%), a wider cell (where the site was the same) by 0.05 eV (3.9%), and more held layers by 0.03 eV (2.3%), where the percentages are of those energies' mean size. Large adsorbates in the wide cell also shift the top atoms sideways, by up to 0.5 Å, which those tests don't cover. ", "method": "Plane-wave PAW DFT. rev-vdW-DF2 made the structures and vibrations, from starts that learned potentials proposed, and r²SCAN+rVV10, optB88-vdW and RPBE are single points on those structures. optB88-vdW is close kin to rev-vdW-DF2, so their agreement shows little, and RPBE has no dispersion, so it binds large fragments too weakly. A star marks what is adsorbed. Each fragment is alone in its cell on a clean face, where a film that grows is crowded and rough. Energies are electronic, with no zero-point energy unless they say so. The slab is Ni40Si40, with its lowest 32 atoms held, in a cell of 1.16 nm² by 22.5 Å, with a dipole correction. Its k-mesh is 2×2 shifted for structures and 3×3 shifted for energies, which are extrapolated from a Gaussian smearing of 0.2 eV. Each energy had a search for lower electronic states. rev-vdW-DF2's also tested for a magnet, and the other methods have spin only where it found one. Free molecules and solids were relaxed in rev-vdW-DF2 too, in cells and meshes of their own, and each method has one cutoff for them and the slab. Atoms count as bonded within 1.22 times the sum of their covalent radii plus 0.1 Å, and hollows of different stacking aren't told apart. Wavenumbers are with the slab held still, so by the reduced mass the stretch of a bond to one of its atoms is too low, by up to about half where that atom is much the lighter.", "search": "The learned potential PET-MAD relaxed 112 starts, which were made by docking it at random sites. It then tried 64 changes to the lowest. Another learned potential relaxed 144 more starts. DFT relaxed 6 of the proposed structures.", "known_errors": ["Against 9 binding energies of H, O and small molecules on Ru, Rh and Ir, derived from measurements, the mean absolute error was 0.33 eV (29% of the mean size) in rev-vdW-DF2, 0.49 (43%) in r²SCAN+rVV10, 0.33 (29%) in optB88-vdW and 0.29 (25%) in RPBE. In rev-vdW-DF2, all of them were too strong. RPBE's error is mostly that of NH₃ and two alkanes, which it binds too weakly or not at all. In rev-vdW-DF2, 7 differences between them of over 0.2 eV (0.61 on average) were 25% off, and 100% had the right sign. So rev-vdW-DF2 missed our pass mark (0.2 eV and 25%, with differences under 50% off and 85% right in sign). Trends between faces are barely tested. No measured case had a halogen, a precursor or a large ligand, or was on Mo or a compound.", "A random 75 early fragments were searched again, about three times as hard and from another seed. In rev-vdW-DF2 that found a state over 0.1 eV lower (3% of a mean formation energy) in 6 of them, by at most 0.8 eV. The larger ones among them had had about 50 to 65 starts on PET-MAD, where later ones have 112."], "first_starts_that_became_something_else_on_PET-MAD": {"SiHI* + I*": 35, "SiH* + 2 I*": 5, "H* + 2 I* + Si*": 2, "SiI* + H* + I*": 1}, "formation_energy_eV": {"reaction": "2 HI(g) + SiH4(g) → SiHI2* + 2.5 H2(g)", "rev-vdW-DF2": -2.89, "r²SCAN+rVV10": -3.02, "optB88-vdW": -2.86, "RPBE": -1.55, "range": "1.47 eV, 57% of their mean size (0.16 eV without RPBE)", "signs": "agree"}, "in_rev-vdW-DF2": {"bonded": "I to 2 Ni; Si to 2 Ni; I to 1 Si", "bonds_to_the_slab_Å": {"I1–Ni(s)": [2.61, 2.73], "Si2–Ni(s)": [2.18, 2.32], "I4–Si(s)": [2.85]}, "own_bonds_Å": {"Si2–H3": 1.5, "Si2–I4": 2.62}, "bader_charge_e": -0.04, "bader_charges_e": {"I1": -0.26, "Si2": 1.21, "H3": -0.62, "I4": -0.37}, "work_function_eV": {"clean": 5.01, "with_it": 4.71}, "d_band_centre_of_the_bonded_atoms_when_clean_eV": -1.77, "largest_move_of_a_slab_atom_Å": 0.34, "wavenumbers_cm-1": "30 35 47 57 72 105 186 217 334 509 655 2094", "poses_and_their_eV_above_it_on_the_structures_mesh": [["I to 2 Ni; Si to 2 Ni; I to 1 Si", 0.0], ["I to 1 Ni (×2); Si to 1 Si", 0.03], ["I to 1 Ni (×2); Si to 1 Si", 0.06], ["I to 1 Ni (×2); Si to 1 Si", 0.12]], "structure_Å": "I1 0.00 0.00 2.29; Si2 1.20 -3.00 1.84; H3 0.55 -3.12 3.19; I4 3.68 -2.90 2.66; Ni(s) 0.47 -1.51 0.21; Ni(s) 1.04 1.18 0.06; Ni(s) 0.95 -4.02 -0.07; Si(s) 4.59 -3.09 -0.04"}, "doubts": ["Some of these results are doubtful; see the notes after them."], "notes_on_the_results": {"doubts": ["In DFT 2 of its 6 starts didn't stay whole, and the lowest of those became SiH* + 2 I*, so this minimum may be a high and short-lived one, whose energy is no guide to how strongly the face binds it."]}, "run_times": ["a search for a fragment's poses with the learned potential PET-MAD (84 atoms): 481 s on 16 vCPUs (AMD EPYC).", "relaxations with a learned potential, and not DFT (84 atoms): 11 s on one shared H100.", "rev-vdW-DF2 relaxation of a slab, 7 runs (80 to 84 atoms): 40 to 276 s each on 16 vCPUs (AMD EPYC, Intel Xeon).", "rev-vdW-DF2 single point on a slab, with a search for lower electronic states, 4 runs (80 to 84 atoms): 25 to 461 s each on 16 vCPUs (AMD EPYC, Intel Xeon).", "r²SCAN+rVV10 single point on a slab, with a search for lower electronic states, 2 runs (80 to 84 atoms): 243 to 259 s each on 16 vCPUs (AMD EPYC, Intel Xeon).", "optB88-vdW single point on a slab, with a search for lower electronic states, 2 runs (80 to 84 atoms): 48 to 132 s each on 16 vCPUs (Intel Xeon).", "RPBE single point on a slab, with a search for lower electronic states, 2 runs (80 to 84 atoms): 28 to 74 s each on 16 vCPUs (AMD EPYC, Intel Xeon).", "rev-vdW-DF2 force constants of an adsorbate by finite differences in the DFT code (84 atoms): 883 s on 16 vCPUs (Intel Xeon)."]}